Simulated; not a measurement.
{"formula": "CsLu7S11", "space_group": "Cmce", "property": "an insulator's quasiparticle gap, as photoemission measures it", "method": {"name": "G₀W₀, starting from the crystal as relaxed in r²SCAN+rVV10", "program": "dft", "settings": {"start": "r²SCAN"}, "as_run": ["G₀W₀ from r²SCAN, by the DFT code, on the structure that r²SCAN+rVV10 relaxed in the DFT code, with the screening's full dependence on frequency and without spin–orbit coupling or phonons. G₀W₀'s gap includes the effect of the self-energy's off-diagonal terms."], "by_quantity": ["band gap, least direct gap: G₀W₀ from r²SCAN"], "in_general": "One step of many-body perturbation theory corrects a starting functional's band edges for screened exchange and correlation. Excitons, phonons and spin–orbit coupling, which usually lower absorption edges, are left out. Started from r²SCAN it averaged 0.1 eV above 24 simple solids' measured gaps, and started from HSE06 0.3, scattering by 0.2. Those tests extrapolated the basis, where this calculation takes the DFT code's correction for it, and their errors needn't hold where compact d or f levels form a band edge. None of these tests had the self-energy's off-diagonal terms. The DFT code calculates the quasiparticle levels. Our own scripts extrapolate them in k-points, apply the DFT code's correction for the incomplete basis and the effect of its off-diagonal terms, interpolate the corrections onto the crystal's denser bands, and for heavy atoms may estimate spin–orbit coupling from its effect in r²SCAN."}, "caution": "Some of these results are doubtful; see the notes after them.", "values": {"band_gap_by_G₀W₀_from_r²SCAN_in_eV": 3.43, "least_direct_gap_by_G₀W₀_from_r²SCAN_in_eV": 3.5, "excess_of_the_least_direct_gap_over_the_band_gap_by_G₀W₀_from_r²SCAN_in_eV": 0.07}, "structure": {"cell": {"a": 15.157, "b": 13.294, "c": 18.701}, "sites": [["Cs", "8f", 0, 0.0884, 0.0921], ["Lu", "8c", 0.25, 0.25, 0], ["Lu", "8d", 0.3764, 0, 0], ["Lu", "8f", 0, 0.0964, 0.6755], ["Lu", "16g", 0.127, 0.1742, 0.3269], ["Lu", "16g", 0.2434, 0.0797, 0.8409], ["S", "8e", 0.25, 0.2628, 0.25], ["S", "8f", 0, 0.0742, 0.4097], ["S", "8f", 0, 0.2377, 0.2464], ["S", "16g", 0.1263, 0.1612, 0.5824], ["S", "16g", 0.1277, 0.1727, 0.9166], ["S", "16g", 0.1294, 0.002, 0.7453], ["S", "16g", 0.2447, 0.0861, 0.4175]], "relaxed_in": "r²SCAN+rVV10", "starting_structure": "a measured one from the Crystallography Open Database"}, "notes_on_the_results": {"notes": ["G₀W₀ from r²SCAN, by the DFT code, on the structure that r²SCAN+rVV10 relaxed in the DFT code, with the screening's full dependence on frequency and without spin–orbit coupling or phonons. G₀W₀'s gap includes the effect of the self-energy's off-diagonal terms.", "Band gap by G₀W₀: 3.43 eV, indirect, from Γ to the zone-boundary point k = (1, 0, 0). The least direct gap is 3.50 eV, at the zone-boundary point k = (1, 0, 0). Here k is in the reciprocal axes of the conventional cell.", "In r²SCAN without rVV10, G₀W₀'s two edge states lie 2.19 eV apart. The quasiparticles' weights Z are 0.78 at the top and 0.80 at the bottom.", "Convergence: 3 k-points, with the screening and the empty bands cut off at 100 eV, give an unconverged 3.25 eV between the two states that form the edges once the basis is corrected, but before the bands mix. Extrapolating the mesh, from 2 and 3 points, changes that by +0.03 eV. The DFT code's own correction for the incomplete basis, taken from two further runs on that finer mesh, one without it and one with it and with the program's own choice of bands and screening cutoff, changes it by +0.22 eV. The self-energy's off-diagonal terms, which let the bands mix, are from one more run on that mesh, and change the gap by −0.06 eV. An edge lies between the mesh's points, where the correction is interpolated. The numerical error is about ±0.25 eV, mostly from the basis. That error's share from the basis isn't measured for this crystal, but is taken as 40% of the correction, and at least 0.25 eV. That of the mixing isn't estimated, and is left out.", "Where r²SCAN mixes Lu's filled 4f levels into the valence top, the off-diagonal terms can undo part of that and raise the top, though no second code has checked by how much. The weights Z, the gaps between the same states and any remark on the bands' order are for the states before they mix. The compact f levels of Lu converge very slowly with the basis in GW, so where they form a band edge, the gap rests on the DFT code's correction for that basis, and may be off by a few tenths of an eV. But its accuracy isn't established for Lu, where the error may be larger. Spin–orbit coupling narrows r²SCAN's gap by 0.03 eV.", "The self-energy's off-diagonal terms, which G₀W₀ usually leaves out, are included here. They change its band gap by −0.06 eV, and that figure may be off by an amount that isn't measured for this crystal."], "on_the_method": {"caveats": ["Where r²SCAN mixes Lu's filled 4f levels into the valence top, the off-diagonal terms can undo part of that and raise the top, though no second code has checked by how much. The weights Z, the gaps between the same states and any remark on the bands' order are for the states before they mix. The compact f levels of Lu converge very slowly with the basis in GW, so where they form a band edge, the gap rests on the DFT code's correction for that basis, and may be off by a few tenths of an eV. But its accuracy isn't established for Lu, where the error may be larger.", "The self-energy's off-diagonal terms, which G₀W₀ usually leaves out, are included here. They change its band gap by −0.06 eV, and that figure may be off by an amount that isn't measured for this crystal.", "An edge lies between the mesh's points, where the correction is interpolated. The numerical error is about ±0.25 eV, mostly from the basis. That error's share from the basis isn't measured for this crystal, but is taken as 40% of the correction, and at least 0.25 eV. That of the mixing isn't estimated, and is left out."], "uncertainty_of_the_calculation": {"band gap": "0.25 eV"}}}, "run_times": {"this_calculation": ["G₀W₀@r²SCAN quasiparticle energies with their ground state, 2 runs (76 atoms, 4,778 bands, 100 eV screening cutoff): 8.0 min (2 k-points) and 15 min (3 k-points) on 60 vCPUs (AMD EPYC).", "G₀W₀@r²SCAN quasiparticle energies without the basis correction, with their ground state (76 atoms, 3 k-points, 4,778 bands, 100 eV screening cutoff): 4.4 min on 60 vCPUs (Intel Xeon).", "G₀W₀@r²SCAN quasiparticle energies with the basis correction, with their ground state (76 atoms, 3 k-points, 3,034 bands, 100 eV screening cutoff): 14 min on 60 vCPUs (Intel Xeon).", "G₀W₀@r²SCAN quasiparticle energies with the basis correction and off-diagonal terms, with their ground state (76 atoms, 3 k-points, 3,034 bands, 100 eV screening cutoff): 7.0 min on 60 vCPUs (Intel Xeon).", "r²SCAN+rVV10 single point with band energies (76 atoms, 8 k-points, bands at 1 k-point): 31 s on 16 vCPUs (AMD EPYC).", "r²SCAN single point, 2 runs (76 atoms): 27 s (8 k-points) and 1.7 min (32 k-points) on 16 vCPUs (Intel Xeon).", "r²SCAN single point with band energies, 2 runs (76 atoms, 8 k-points): 61 s (bands at 8 k-points) and 62 s (bands at 12 k-points) on 16 vCPUs.", "r²SCAN+SOC single point with band energies (76 atoms, 8 k-points, with a search for the band edges over many further k-points): 5.8 min on 16 vCPUs (Intel Xeon).", "Together these used 51 vCPU-hours."]}}